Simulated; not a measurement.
{"formula": "SrLa2MgIr", "space_group": "P4/mmm", "property": "relaxed structure and formation energy", "method": {"name": "r²SCAN", "program": "our DFT code", "known_error": "On alloys and other crystals with few anions or none in our tests, it missed measured formation enthalpies by 0.05 eV per atom and volumes by 1.5% on average. Its competing phases and elements may have used any of our builds. Put on one zero, their energies agreed within 0.13 meV per atom in nine of ten, but about one magnetic run in fifty ended in another state."}, "notes": ["A learned potential took the relaxation's first steps, and DFT finished it. No distortion of lower symmetry was looked for, except any that an order of spins or orbitals brings, so the crystal may be unstable against one.", "The values with spin–orbit coupling rest on a further run, with no atom moved. All the others leave it out. In our tests on six compounds, our DFT code and VASP differed by 0.01 eV per atom on average in the coupling's effect on the formation energy.", "The hull is built from a list of measured and predicted phases of these elements, in the same method. Most of those were relaxed by a learned potential and then loosely by DFT, which in a few left the potential's cell as it was.", "In our tests the cohesive energies of 22 transition metals missed by 0.4 eV per atom on average, and a compound carries its elements' errors in proportion.", "The states at the Fermi level are averaged over about 0.1 eV.", "Our list of phases has no other structure of this formula, so none was compared."], "values": {"formation_energy_eV_per_atom": -0.354, "energy_above_hull_meV_per_atom": 90, "cohesive_energy_eV_per_atom": 4.05, "band_gap_eV": 0.0, "states_at_fermi_level_per_eV_per_atom": 0.52, "unenhanced_sommerfeld_coefficient_mJ_per_K2_per_mol_of_atoms": 1.23, "density_g_per_cm3": 5.66, "volume_Å3_per_atom": 34.12, "magnetic_order": "none", "formation_energy_with_spin_orbit_eV_per_atom": -0.338, "band_gap_with_spin_orbit_eV": 0.0, "states_at_fermi_level_with_spin_orbit_per_eV_per_atom": 0.52, "dimensions_of_bonding": 3, "is_polar": false, "nearest_neighbours_Å": {"Mg–Ir": 2.71, "La–Ir": 2.8, "Sr–La": 3.9}, "neighbours": {"Sr": "8 La at 3.90 Å and 4 Mg at 3.96 Å [cuboctahedron]", "La": "2 Ir at 2.80 Å (180° apart), 4 Sr at 3.90 Å, 4 Mg at 3.90 Å and 4 La at 3.96 Å", "Mg": "2 Ir at 2.71 Å (180° apart), 8 La at 3.90 Å and 4 Sr at 3.96 Å", "Ir": "2 Mg at 2.71 Å and 4 La at 2.80 Å"}, "lowest_mixture_of_other_formulas": [{"formula": "La2Ir", "space_group": "Pnma", "share_of_atoms": 0.6, "formation_energy_eV_per_atom": -0.685, "structure_is_from": "Alexandria"}, {"formula": "SrMg2", "space_group": "P6_3/mmc", "share_of_atoms": 0.3, "formation_energy_eV_per_atom": -0.111, "structure_is_from": "the Materials Project"}, {"formula": "Sr", "share_of_atoms": 0.1}], "energy_above_that_mixture_meV_per_atom": 90}, "structure": {"cell": {"a": 5.606, "c": 5.429}, "sites": [["Sr", "1a", 0, 0, 0], ["La", "2e", 0, 0.5, 0.5], ["Mg", "1c", 0.5, 0.5, 0], ["Ir", "1d", 0.5, 0.5, 0.5]], "relaxed_in": "r²SCAN", "before_relaxation": {"source": "a calculated one from the Alexandria database", "space_group": "P4/mmm", "cell": {"a": 5.628, "c": 5.432}, "sites": [["Sr", "1a", 0, 0, 0], ["La", "2e", 0, 0.5, 0.5], ["Mg", "1c", 0.5, 0.5, 0], ["Ir", "1d", 0.5, 0.5, 0.5]]}}, "notes_on_the_results": {"notes": ["The formation energy is relative to fcc Sr (ferromagnetic in r²SCAN, unlike the real metal; the moments lower that metal by about 8 meV per Sr atom), double hcp La, hcp Mg and fcc Ir.", "No lower state came from starting with parallel spins."]}, "run_times": {"relaxation_and_ground_state": ["The learned potential PET-MAD, first guess at the structure, which DFT may not use (5 atoms): 14 s on 4 vCPUs (AMD EPYC).", "Our DFT code, r²SCAN single point, 5 runs (5 atoms): from 4 s (200 k-points, light settings) to 14 s (48 k-points, spin-polarised) on 4 vCPUs (AMD EPYC), summing to 42 s.", "Our DFT code, r²SCAN relaxation (5 atoms, 250 k-points, 5 steps): 8 s on 4 vCPUs (AMD EPYC).", "Our DFT code, r²SCAN single point with band energies (5 atoms, 250 k-points, bands at 128 k-points): 10 s on 4 vCPUs (AMD EPYC).", "Our DFT code, r²SCAN single point with density of states (5 atoms, 108 k-points, 864-point k-mesh for the density of states): 6 s on 4 vCPUs (AMD EPYC).", "Our DFT code, r²SCAN+SOC single point with density of states (5 atoms, 108 k-points, 864-point k-mesh for the density of states): 28 s on 16 vCPUs (Intel Xeon).", "Together these used 13 vCPU-minutes."]}}